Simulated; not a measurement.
{"formula": "K2AgBi", "space_group": "Cmcm", "property": "surface energy and band edges", "of": {"face": "(1 1 0)", "termination": "K, with Bi at 1.63 Å beneath it as cut"}, "method": {"name": "r²SCAN+rVV10 on a slab, with HSE06 for the band edges that are marked so", "program": "dft", "known_error": "In our tests on ten faces, ionisation energies were on average 0.4 eV off in HSE06 and 0.8 in r²SCAN, and up to 1.1 and 1.7 too low (MgO), and seven faces' affinities 0.3 and 0.4 eV off on average, and up to 0.9 and 1.2; the surface energy is untested."}, "notes": ["The band edges are the crystal's own, and leave out the face's states in the gap.", "The cut isn't flat, but goes round some atoms.", "The slab is bare and stoichiometric. A learned potential (PET-OMat) chose its cut and starting positions, from which r²SCAN+rVV10 relaxed it, with its middle held. A reconstruction may have been missed.", "The remaining notes are on the crystal's structure and ground state.", "The gap in r²SCAN+rVV10 is typically 20 to 30% too narrow, by our tests.", "With spin–orbit coupling a gap in r²SCAN+rVV10 is usually too narrow, so it needn't be nearer the real one than the gap without."], "structure": {"cell": {"a": 10.543, "b": 8.387, "c": 6.286}, "sites": [["K", "8g", 0.1732, 0.3486, 0.25], ["Ag", "4a", 0, 0, 0], ["Bi", "4c", 0, 0.7271, 0.25]], "relaxed_in": "r²SCAN+rVV10", "starting_structure": "a measured one from the Crystallography Open Database", "slab": {"atoms": 24, "thickness_A": 19.7, "surface_cell": {"a": 6.29, "b": 6.74, "gamma": 90.0}}}, "values": {"surface_energy_J_per_m2": 0.4, "ionisation_energy_eV": 2.67, "electron_affinity_eV": 1.46, "ionisation_energy_hse06_eV": 2.82, "electron_affinity_hse06_eV": 1.45, "gap_at_face_eV": 1.04, "empty_surface_states_below_conduction_bottom_eV": 0.17, "tensile_surface_stress_averaged_over_directions_N_per_m": 0.4, "outer_atoms_move_out_from_slab_middle_A": {"K": -0.45}}, "ground_state": {"method": "r²SCAN+rVV10", "program": "dft", "energy_above_hull_meV_per_atom": 0, "magnetic_order": "none"}, "notes_on_the_results": {"notes": ["The cut breaks 14.2 K–Bi (3.59 to 3.66 Å) bonds per nm², besides 18.9 K–K (3.90 to 4.50 Å) and 9.4 K–Ag (3.99 Å) contacts, for the two new faces together.", "The values leave out spin–orbit coupling, which takes the crystal's gap from 1.21 to 1.02 eV, and can move both band edges.", "Another cut of this face gives 0.39 J/m².", "The remaining notes are on the crystal's structure and ground state.", "The crystal's relaxation began in space group C222_1 with 8 atoms in the primitive cell, and ended within 0.03 Å of the higher symmetry of space group Cmcm."]}, "run_times": {"this_property": ["The learned potential PET-OMat, first guess at the structure, which DFT may not use (8 atoms): 12 s on 4 vCPUs (AMD EPYC).", "The learned potential PET-OMat, screening and relaxations of candidate slabs, 3 runs (at most 128 atoms): from 38 s (1 face) to 4.6 min (13 faces) on 16 vCPUs (AMD EPYC), summing to 6.5 min.", "r²SCAN+rVV10 relaxation in a fixed cell, 7 runs (cell with vacuum): from 12 s (16 atoms, 9 k-points, 4 steps) to 1.7 min (48 atoms, 4 k-points, 14 steps) on 16 vCPUs (AMD EPYC), summing to 3.7 min.", "r²SCAN+rVV10 single point, 10 runs: from 12 s (16 atoms, 25 k-points, cell with vacuum) to 2.6 min (40 atoms, 54 k-points, cell with vacuum) on 16 vCPUs (AMD EPYC), summing to 6.2 min.", "r²SCAN+rVV10 single point, 8 runs: from 10 s (8 atoms, 48 k-points) to 30 s (16 atoms, 12 k-points, cell with vacuum) on 4 vCPUs (AMD EPYC), summing to 2.5 min.", "r²SCAN+rVV10 single point with band energies, 3 runs (bands at 16 k-points, cell with vacuum): from 22 s (24 atoms, 12 k-points) to 55 s (32 atoms, 20 k-points) on 16 vCPUs (AMD EPYC), summing to 1.9 min.", "r²SCAN+rVV10 single point with band energies, 2 runs (8 atoms, bands at 1 k-point): 10 s (36 k-points) and 12 s (75 k-points) on 4 vCPUs (AMD EPYC).", "HSE06 single point with band energies (8 atoms, 75 k-points, bands at 2 k-points): 22 s on 16 vCPUs (AMD EPYC).", "HSE06 single point, 3 runs (cell with vacuum): from 23 s (16 atoms, 4 k-points) to 54 s (24 atoms, 6 k-points) on 16 vCPUs (AMD EPYC), summing to 1.9 min.", "Together these used 5.7 vCPU-hours.", "These runs were for 5 cuts of its faces together."]}}